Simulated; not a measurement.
{"formula": "InSn4Te5", "space_group": "Immm", "property": "plasma frequency and Fermi velocity", "method": {"name": "r²SCAN+rVV10", "program": "The DFT code and BoltzTraP2 26.3.1", "known_error": "In our tests on 28 metals, its plasma frequencies missed the measured ones by 13% in the median and were mostly too high, most of all in the magnets Fe and FeSn, at 1.7 and 2.6 times the measured."}, "notes": ["BoltzTraP2 interpolated the bands from 312 irreducible k-points. The sums over the Fermi surface are at 300 K, without spin–orbit coupling. The plasma frequency is Drude's, unscreened. All electrons are taken to have one mean free path λ, which isn't calculated. Correlations that make electrons heavier are left out."], "values": {"plasma_frequency_eV": 2.79, "rms_fermi_velocity_1e5_m_per_s": 6.11, "resistivity_times_mean_free_path_1e-16_ohm_m2": 42.8, "lowest_plasma_frequency_eV": 2.66, "highest_plasma_frequency_eV": 2.91, "resistivity_times_mean_free_path_along_best_axis_1e-16_ohm_m2": 40.8, "resistivity_times_mean_free_path_along_worst_axis_1e-16_ohm_m2": 44.9}, "structure": {"cell": {"a": 4.443, "b": 6.28, "c": 22.412}, "sites": [["In", "2a", 0, 0, 0], ["Sn", "4i", 0, 0, 0.1986], ["Sn", "4i", 0, 0, 0.3996], ["Te", "2d", 0.5, 0, 0.5], ["Te", "4j", 0.5, 0, 0.0993], ["Te", "4j", 0.5, 0, 0.2996]], "relaxed_in": "r²SCAN+rVV10", "starting_structure": "a calculated one from the Alexandria database"}, "ground_state": {"method": "r²SCAN+rVV10", "program": "dft", "energy_above_hull_meV_per_atom": 17, "magnetic_order": "none"}, "notes_on_the_results": {"notes": ["The plasma frequency is 2.91 eV along c, 2.81 along a and 2.66 along b, with a root mean square of 2.79. On their own k-mesh, these sums have 0.25 states per eV and atom at the Fermi level.", "The resistivity times λ is 40.8 × 10⁻¹⁶ Ω m² along c, 42.7 along a and 44.9 along b, with a harmonic mean of 42.8."]}, "run_times": {"this_property": ["r²SCAN+rVV10 single point with band energies, 5 runs (10 atoms, 200 k-points): from 9 s (bands at 59 k-points) to 29 s (bands at 312 k-points) on 16 vCPUs, summing to 98 s.", "BoltzTraP2, band interpolation and Boltzmann transport, 3 runs (10 atoms, 3 bands): from 4 s (59 irreducible k-points) to 7 s (312 irreducible k-points) on 4 vCPUs (AMD EPYC), summing to 16 s.", "Together these used 27 vCPU-minutes."]}}